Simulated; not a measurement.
{"formula": "Pd4GaAl3", "space_group": "R-3m", "property": "Bader charges", "method": {"name": "r²SCAN, with Bader's analysis of the density", "program": "our DFT code", "known_error": "In our tests on over 100 crystals, our DFT code's and VASP's mean charges of an element differed by 0.01 e in the median, and by about 0.3 e at most, in perchlorates, where our DFT code's match a calculation with all the electrons."}, "notes": ["Sites are numbered by element in the order of the structure's list, and are given only where an element's atoms differ by 0.05 e or more.", "A Bader charge is not an oxidation state: in a salt it's usually smaller, and in an alloy it also counts how the atoms share the space.", "Our own script averages the atoms' charges, and gives any maximum of the density on a bond between two like atoms of a non-metal or metalloid to those atoms.", "Electrons between the atoms, as in an electride, count as an atom's unless the density has a maximum there."], "structure": {"cell": {"a": 4.319, "c": 21.175}, "sites": [["Pd", "6c", 0, 0, 0.1257], ["Pd", "6c", 0, 0, 0.3758], ["Ga", "3a", 0, 0, 0], ["Al", "3b", 0, 0, 0.5], ["Al", "6c", 0, 0, 0.2495]], "relaxed_in": "r²SCAN", "starting_structure": "a calculated one from the Alexandria database"}, "values": {"mean_charges_e": {"Pd": -1.49, "Ga": 0.5, "Al": 1.83}, "charges_of_unlike_sites_e": {"Pd1": -1.63, "Pd2": -1.35}, "mean_basin_volumes_Å3": {"Pd": 20.5, "Ga": 12.3, "Al": 6.6}}, "ground_state": {"method": "r²SCAN", "program": "our DFT code", "energy_above_hull_meV_per_atom": 51, "magnetic_order": "none"}, "notes_on_the_results": {"notes": ["The remaining notes are on the crystal's structure and ground state.", "Another structure of this formula, one from OQMD in space group R3, lies 49 meV per atom below the crystal."]}, "run_times": {"this_property": ["Our DFT code, r²SCAN single point with Bader charges (8 atoms, 864 k-points): 45 s on 4 vCPUs (Intel Xeon)."]}}